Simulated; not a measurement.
{"formula": "Ta6Al7", "space_group": "R-3m", "property": "plasma frequency and Fermi velocity", "method": {"name": "r²SCAN", "program": "The DFT code and BoltzTraP2 26.3.1", "known_error": "In our tests on 28 metals, its plasma frequencies missed the measured ones by 13% in the median and were mostly too high, most of all in the magnets Fe and FeSn, at 1.7 and 2.6 times the measured."}, "notes": ["BoltzTraP2 interpolated the bands from 826 irreducible k-points. The sums over the Fermi surface are at 300 K, without spin–orbit coupling. The plasma frequency is Drude's, unscreened. All electrons are taken to have one mean free path λ, which isn't calculated. Correlations that make electrons heavier are left out."], "structure": {"cell": {"a": 5.115, "c": 27.634}, "sites": [["Ta", "6c", 0, 0, 0.1658], ["Ta", "6c", 0, 0, 0.3519], ["Ta", "6c", 0, 0, 0.4539], ["Al", "3a", 0, 0, 0], ["Al", "18h", 0.1646, 0.8354, 0.7448]], "relaxed_in": "r²SCAN", "starting_structure": "a calculated one from the Open Quantum Materials Database"}, "values": {"plasma_frequency_eV": 3.64, "rms_fermi_velocity_1e5_m_per_s": 3.52, "resistivity_times_mean_free_path_1e-16_ohm_m2": 14.1, "lowest_plasma_frequency_eV": 3.2, "highest_plasma_frequency_eV": 3.84, "resistivity_times_mean_free_path_along_best_axis_1e-16_ohm_m2": 12.9, "resistivity_times_mean_free_path_along_worst_axis_1e-16_ohm_m2": 17.2}, "ground_state": {"method": "r²SCAN", "program": "dft", "energy_above_hull_meV_per_atom": 27, "magnetic_order": "none"}, "notes_on_the_results": {"notes": ["The plasma frequency is 3.84 eV in the ab plane and 3.20 along c, with a root mean square of 3.64.", "The resistivity times λ is 12.9 × 10⁻¹⁶ Ω m² in the ab plane and 17.2 along c, with a harmonic mean of 14.1."]}, "run_times": {"this_property": ["r²SCAN single point with band energies, 7 runs (13 atoms, 256 k-points): from 7 s (bands at 48 k-points) to 20 s (bands at 826 k-points) on 16 vCPUs (AMD EPYC), summing to 86 s.", "BoltzTraP2, band interpolation and Boltzmann transport, 4 runs (13 atoms, 7 bands): from 3 s (48 irreducible k-points) to 8 s (826 irreducible k-points) on 4 vCPUs (AMD EPYC), summing to 18 s.", "Together these used 24 vCPU-minutes."]}}